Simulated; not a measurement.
{"formula": "CaAl2F8", "space_group": "C2/c", "property": "band gap under pressure", "method": {"name": "r²SCAN, from cells of slightly less and more volume with the shape and atoms relaxed, at 0 K", "program": "dft", "known_error": "In our tests of r²SCAN on nine mostly stiff crystals without moments, the gap's dE/d ln V was on average 1.0 eV from the measured one and its dE/dP 7 meV per GPa, though a soft crystal's error per GPa can be many times that."}, "notes": ["The remaining notes are on the crystal's structure and ground state.", "The gap of a halide in r²SCAN is typically 25 to 35% too narrow, by our tests."], "values": {"gap_slope_with_pressure_meV_per_GPa": 65.7, "gap_slope_with_log_volume_eV": -2.09, "least_direct_gap_slope_with_log_volume_eV": -2.29, "hydrostatic_bulk_modulus_GPa": 31.8}, "structure": {"cell": {"a": 6.694, "b": 10.812, "c": 7.459, "beta": 91.68}, "sites": [["Ca", "4e", 0, 0.0345, 0.25], ["Al", "4c", 0.25, 0.25, 0], ["Al", "4e", 0, 0.3714, 0.25], ["F", "8f", 0.0374, 0.3518, 0.0103], ["F", "8f", 0.0793, 0.1218, 0.9674], ["F", "8f", 0.1915, 0.4751, 0.2866], ["F", "8f", 0.1925, 0.2387, 0.2417]], "relaxed_in": "r²SCAN", "starting_structure": "a calculated one from the Alexandria database"}, "ground_state": {"method": "r²SCAN", "program": "dft", "energy_above_hull_meV_per_atom": 72, "band_gap_eV": 8.39, "magnetic_order": "none"}, "notes_on_the_results": {"notes": ["With 2% less and more volume (steps of 0.02 in ln V), and the shape and atoms relaxed, the pressure changes by +0.66 and −0.61 GPa, which is a bulk modulus of 31.8 GPa. Each 1% of volume changes a by 0.30%, b by −0.02% and c by 0.69%, and the angles too.", "The r²SCAN gap changes by +40 meV when squeezed and by −44 meV when stretched, so dE/d ln V is −2.09 eV and dE/dP is 65.7 meV per GPa.", "The least direct gap changes by +44 meV when squeezed and by −48 meV when stretched, so its dE/d ln V is −2.29 eV and its dE/dP is 72.0 meV per GPa."]}, "run_times": {"this_property": ["r²SCAN relaxation in a fixed cell, 9 runs (22 atoms, 144 k-points): from 12 s (2 steps) to 26 s (5 steps) on 16 vCPUs (AMD EPYC), summing to 2.9 min.", "r²SCAN single point with band energies, 3 runs (22 atoms, 45 k-points): from 9 s (bands at 51 k-points) to 9 s (bands at 56 k-points) on 16 vCPUs (AMD EPYC), summing to 27 s.", "Together these used 54 vCPU-minutes."]}}